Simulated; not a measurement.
{"formula": "CaMg5Au6", "space_group": "P2/m", "property": "relaxed structure and formation energy", "method": {"name": "r²SCAN", "program": "dft", "known_error": "On alloys and other crystals with few anions or none in our tests, it missed measured formation enthalpies by 0.05 eV per atom and volumes by 1.5% on average. Its competing phases and elements may have used any of our builds. Put on one zero, their energies agreed within 0.13 meV per atom in nine of ten, but about one magnetic run in fifty ended in another state."}, "notes": ["A learned potential took the relaxation's first steps, and DFT finished it. No distortion of lower symmetry was looked for, except any that an order of spins or orbitals brings, so the crystal may be unstable against one.", "The values with spin–orbit coupling rest on a further run, with no atom moved. All the others leave it out.", "The hull is built from a list of measured and predicted phases of these elements, in the same method. Most of those were relaxed by a learned potential and then loosely by DFT, which in a few left the potential's cell as it was.", "In our tests the cohesive energies of 22 transition metals missed by 0.4 eV per atom on average, and a compound carries its elements' errors in proportion.", "The states at the Fermi level are averaged over about 0.1 eV.", "A label such as Mg1 counts that element's sites, in the structure's order.", "The formation energy is relative to fcc Ca, hcp Mg and fcc Au.", "Our list of phases has no other structure of this formula, so none was compared."], "structure": {"cell": {"a": 4.715, "b": 6.676, "c": 7.434, "beta": 107.91}, "sites": [["Ca", "1a", 0, 0, 0], ["Mg", "1b", 0, 0.5, 0], ["Mg", "2m", 0.3329, 0, 0.6625], ["Mg", "2n", 0.3394, 0.5, 0.6754], ["Au", "2j", 0.5, 0.2666, 0], ["Au", "4o", 0.1724, 0.2629, 0.3486]], "relaxed_in": "r²SCAN", "before_relaxation": {"source": "a calculated one from the Alexandria database", "space_group": "P2/m", "cell": {"a": 4.743, "b": 6.824, "c": 7.436, "beta": 107.78}, "sites": [["Ca", "1a", 0, 0, 0], ["Mg", "1b", 0, 0.5, 0], ["Mg", "2m", 0.3316, 0, 0.6614], ["Mg", "2n", 0.3351, 0.5, 0.6735], ["Au", "2j", 0.5, 0.2667, 0], ["Au", "4o", 0.1744, 0.2621, 0.3468]]}}, "values": {"formation_energy_eV_per_atom": -0.622, "energy_above_hull_meV_per_atom": 29, "cohesive_energy_eV_per_atom": 3.22, "band_gap_eV": 0.0, "states_at_fermi_level_per_eV_per_atom": 0.28, "unenhanced_sommerfeld_coefficient_mJ_per_K2_per_mol_of_atoms": 0.67, "density_g_per_cm3": 10.02, "volume_Å3_per_atom": 18.56, "magnetic_order": "none", "formation_energy_with_spin_orbit_eV_per_atom": -0.626, "band_gap_with_spin_orbit_eV": 0.0, "states_at_fermi_level_with_spin_orbit_per_eV_per_atom": 0.29, "dimensions_of_bonding": 3, "is_polar": false, "nearest_neighbours_Å": {"Mg–Au": 2.77, "Ca–Au": 2.95}, "neighbours": {"Ca": "8 Au (4 at 2.95 and 4 at 3.03 Å) and 6 Mg (4 at 3.34 and 2 at 3.37 Å)", "Mg1": "8 Au (4 at 2.83 and 4 at 2.93 Å), 4 Mg (2 at 3.28 and 2 at 3.30 Å) and 2 Ca at 3.34 Å", "Mg2": "8 Au (2 at 2.83, 4 at 2.94 and 2 at 2.98 Å), 4 Mg (1 at 3.27, 1 at 3.32 and 2 at 3.34 Å) and 2 Ca at 3.34 and 3.37 Å", "Mg3": "8 Au at 2.77 to 2.85 Å and 6 Mg at 3.28 to 3.45 Å", "Au1": "6 Mg (2 at 2.77, 2 at 2.83 and 2 at 2.98 Å), 2 Ca at 2.95 Å and 1 Au at 3.12 Å", "Au2": "7 Mg at 2.80 to 2.94 Å, 1 Ca at 3.03 Å and 3 Au (1 at 3.16, 1 at 3.17 and 1 at 3.21 Å)"}, "lowest_mixture_of_other_formulas": [{"formula": "MgAu", "space_group": "Pm-3m", "share_of_atoms": 0.833, "formation_energy_eV_per_atom": -0.61, "structure_is_from": "the Materials Project"}, {"formula": "CaAu", "space_group": "P2_1/m", "share_of_atoms": 0.167, "formation_energy_eV_per_atom": -0.853, "structure_is_by_analogy": true}], "energy_above_that_mixture_meV_per_atom": 29}, "notes_on_the_results": {"notes": ["The relaxed crystal is itself among the listed phases, one from Alexandria.", "No lower state came from starting with parallel spins."]}, "run_times": {"relaxation_and_ground_state": ["The learned potential PET-MAD, first guess at the structure, which DFT may not use (12 atoms): 15 s on 4 vCPUs (AMD EPYC).", "r²SCAN single point, 2 runs (12 atoms): 18 s (144 k-points, light settings) and 20 s (54 k-points, spin-polarised) on 4 vCPUs (AMD EPYC).", "r²SCAN single point, 2 runs (12 atoms, 144 k-points, spin-polarised, light settings): 10 to 11 s each on 16 vCPUs (AMD EPYC).", "r²SCAN relaxation, 2 runs (12 atoms): 23 s (400 k-points, 5 steps) and 32 s (180 k-points, 11 steps) on 16 vCPUs (AMD EPYC).", "r²SCAN single point with band energies (12 atoms, 192 k-points, bands at 320 k-points): 17 s on 16 vCPUs (AMD EPYC).", "r²SCAN single point with density of states (12 atoms, 72 k-points, 576-point k-mesh for the density of states): 14 s on 16 vCPUs (AMD EPYC).", "r²SCAN+SOC single point with density of states (12 atoms, 72 k-points, 576-point k-mesh for the density of states): 52 s on 16 vCPUs (AMD EPYC).", "Together these used 46 vCPU-minutes."]}}